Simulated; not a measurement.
{"formula": "Ag2MnGaSe4", "space_group": "I-4", "property": "magnetic moments under pressure", "method": {"name": "r²SCAN+rVV10, from cells of slightly less and more volume with the shape and atoms relaxed, at 0 K", "program": "dft", "known_error": "In our tests of r²SCAN on three strongly magnetic metals, the net moment's fall with pressure was within 12% of the measured one in two of them, but three times too small in YFe₂, and in 29 crystals whose d ln m/d ln V was 1 or more, another meta-GGA found no magnetic order in half, and typically differed by a factor of two in the rest."}, "notes": ["The remaining notes are on the crystal's structure and ground state.", "Without a U, r²SCAN+rVV10 can turn an insulating sulfide or selenide with moments into a metal, as r²SCAN did GaV₄S₈ in our tests, though most such metals had no gap in HSE06 either.", "r²SCAN+rVV10 can give a metal moments that are too large, or that the real one lacks, and can choose the wrong order."], "caution": "The crystal's structure or ground state is in some doubt; see the notes after the results.", "structure": {"cell": {"a": 5.905, "c": 11.278}, "sites": [["Ag", "2a", 0, 0, 0], ["Ag", "2c", 0, 0.5, 0.25], ["Mn", "2b", 0, 0, 0.5], ["Ga", "2d", 0, 0.5, 0.75], ["Se", "8g", 0.2247, 0.2548, 0.6268]], "relaxed_in": "r²SCAN+rVV10", "starting_structure": "a calculated one from the Alexandria database"}, "values": {"log_moment_slope_with_log_volume": 0.53, "hydrostatic_bulk_modulus_GPa": 58.7}, "ground_state": {"method": "r²SCAN+rVV10", "program": "dft", "energy_above_hull_meV_per_atom": 54, "magnetic_order": "ferromagnetic"}, "notes_on_the_results": {"notes": ["With 2% less and more volume (steps of 0.02 in ln V), and the shape and atoms relaxed, in the same magnetic order, the pressure changes by +1.23 and −1.12 GPa, which is a bulk modulus of 58.7 GPa. Each 1% of volume changes a by 0.29% and c by 0.42%.", "The integral of the spin density's size, which is 0.63 μB per atom, changes by −1.06% when squeezed and by +1.05% when stretched, so d ln m/d ln V is 0.53. The net moment doesn't change.", "The remaining notes are on the crystal's structure and ground state.", "The Mn ions lie on a symmetry axis and, by a rough count from the net moment, may have their d level partly filled. Uniform strains that split it led to no clearly lower state, but no run started from a Jahn–Teller distortion that alternates from ion to ion. So r²SCAN+rVV10 could have missed a gap that needs such a distortion, or an order of the orbitals or charges."]}, "run_times": {"this_property": ["r²SCAN+rVV10 relaxation in a fixed cell, 7 runs (8 atoms, 432 k-points, spin-polarised): from 19 s (1 step) to 35 s (3 steps) on 16 vCPUs (AMD EPYC), summing to 3.0 min."]}}